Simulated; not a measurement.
{"series": "A molecule parts over two of the surface's atoms (the etchant: HX; the proton's relay: none; the surface: bare monoclinic ZrO₂(001); the earlier steps: 2 × HX on one Zr; the atoms to which its halves are drawn: Zr and O)", "what_changes": "the halogen X", "about": "These values are gathered from the members' own records, and the series may have further members that aren't given here. A pair of members is compared in the methods that have both. The methods disagree on it if two put it in opposite orders, each by more than any stated margin, and it's otherwise too close to tell if one is within that margin. Signs are counted likewise. A percentage is null where the mean size is within the margin. Agreement between methods doesn't show that they're right.", "quantities": [{"quantity": "the reaction energy, in eV", "methods_and_checks": ["Plane-wave PAW DFT on slabs in VASP 6.6.1, with no zero-point terms. A learned potential proposed the structures, r²SCAN+rVV10 converged them, and any other method is a single point on those. This sort of step hasn't been checked against measurements. Where 17 saddles from the same search were set against experiments, mostly for small molecules on silicon and metals, r²SCAN+rVV10's energy from the gas was off by 0.38 eV on average (70% of their mean size), and too low in 16. These checks, and any counts of repeated searches, are from calculations in our DFT code, another code. The quickest 26 of 28 steps that were searched afresh in both codes had the same sort of outcome, though in one a search found only a part of the path. Their r²SCAN+rVV10 barriers and other energies differed by a mean 0.018 eV (under 2%), and by at most 0.05 eV but for two reaction energies (0.13 and 0.28 eV), whose searches probably found different products. The other 2 weren't compared. RPBE has no dispersion term, so can put a state that dispersion binds, as it does a large adsorbed molecule, far too high. The methods' agreement is therefore also counted without it."], "members": [{"member": "F", "note": "Its own record lists a doubt. It's to the lowest product found. The lowest product also has Zr84–F97 formed, which its energy includes.", "r²SCAN+rVV10": -1.66, "HSE06-D3(BJ)": -1.42, "rev-vdW-DF2": -1.4, "RPBE": -0.8}, {"member": "Cl", "note": "Its path ends as *ZrCl₂–Cl + H (on 1 O), where Cl101 is shared with Zr87. It's to the lowest product found, which is at another bond or site than the path. The path's own is -1.40 eV in r²SCAN+rVV10.", "r²SCAN+rVV10": -1.42, "HSE06-D3(BJ)": -1.43, "rev-vdW-DF2": -1.21, "RPBE": -0.49}, {"member": "Br", "note": "Its own record lists a doubt. On its path the gas has already split at other atoms by intermediate 1, at +0.04 eV in r²SCAN+rVV10, and the way on to the named cation is uphill. It's to the lowest product found, which is at another bond or site than the path. The lowest product also has Zr81–O93 and Zr83–O89 formed, and Zr81–O89 and Zr82–O93 parted, compared with the higher form of the surface. In the lowest product the surface's protons have also moved (H98 from O93 to O90). This value counts from a form of the surface 0.38 eV below the prepared one in r²SCAN+rVV10.", "r²SCAN+rVV10": -1.42, "HSE06-D3(BJ)": -1.52, "rev-vdW-DF2": -1.23, "RPBE": -0.49}], "agreement": {"margin": 0.03, "all methods but RPBE": {"on_each_member's_sign": {"agree": 3, "disagree": 0}, "on_each_pair's_order": {"agree": 0, "disagree": 1, "too_close_to_tell": 2}}, "all methods": {"on_each_member's_sign": {"agree": 3, "disagree": 0}, "on_each_pair's_order": {"agree": 0, "disagree": 1, "too_close_to_tell": 2}}, "HSE06-D3(BJ) against r²SCAN+rVV10": {"on_each_member's_sign": {"agree": 3, "disagree": 0}, "on_each_pair's_order": {"agree": 0, "disagree": 1, "too_close_to_tell": 2}, "mean_difference": 0.0433, "mean_absolute_difference_as_percent_of_the_mean_size": 7.8, "mean_absolute_difference_in_changes_between_members_as_percent_of_their_mean_size": 141.7}, "rev-vdW-DF2 against r²SCAN+rVV10": {"on_each_member's_sign": {"agree": 3, "disagree": 0}, "on_each_pair's_order": {"agree": 2, "disagree": 0, "too_close_to_tell": 1}, "mean_difference": 0.22, "mean_absolute_difference_as_percent_of_the_mean_size": 14.7, "mean_absolute_difference_in_changes_between_members_as_percent_of_their_mean_size": 29.2}, "RPBE against r²SCAN+rVV10": {"on_each_member's_sign": {"agree": 3, "disagree": 0}, "on_each_pair's_order": {"agree": 2, "disagree": 0, "too_close_to_tell": 1}, "mean_difference": 0.907, "mean_absolute_difference_as_percent_of_the_mean_size": 60.4, "mean_absolute_difference_in_changes_between_members_as_percent_of_their_mean_size": 29.2}}}]}